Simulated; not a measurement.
{"formula": "LiCmTi2O6", "space_group": "Pmc2_1", "property": "refractive index and optical absorption", "method": {"name": "r²SCAN by independent particles, moved to HSE06's gap, without excitons, local fields, phonons or spin–orbit coupling", "program": "dft", "known_error": "We have no test on magnets, and in our tests on 54 other crystals with direct gaps over 1.2 eV, it missed the refractive index measured below the gap by 3% on average."}, "notes": ["In a magnet one shift for all transitions is crude, and those within an ion's own shell, which colour many such crystals, are missing. If p, d or f levels of Cm form a band edge, spin–orbit coupling mixes them, which can brighten a weak or forbidden transition, though not one that parity forbids, and can shrink the spread between polarisations. r²SCAN misplaces the f levels of Cm, so the transitions from or to them are unreliable.", "Spin–orbit coupling, which is left out, narrows the band gap by an estimated 0.55 eV, and may move the onsets by as much.", "The onsets share the error of HSE06's gap. We have no test on such magnets, and in our tests on four magnetic dioxides of actinides HSE06 missed the measured gap by 0.3 eV on average.", "Coordinates of k are in the reciprocal axes of the conventional cell.", "The remaining notes are on the crystal's structure and ground state.", "Nearly all the compounds of Cm from which the hull is built are copies of like elements' compounds, so a missing competing phase is likelier than usual.", "The gap in r²SCAN is typically 20 to 30% too narrow, by our tests.", "With spin–orbit coupling a gap in r²SCAN is usually too narrow, so it needn't be nearer the real one than the gap without.", "r²SCAN can choose the wrong magnetic order, or give one to a crystal that really has none."], "structure": {"cell": {"a": 7.596, "b": 5.311, "c": 5.543}, "sites": [["Li", "2a", 0, 0.2088, 0], ["Cm", "2b", 0.5, 0.2335, 0.0735], ["Ti", "4c", 0.2337, 0.2642, 0.6], ["O", "2a", 0, 0.1515, 0.6302], ["O", "2b", 0.5, 0.3323, 0.6512], ["O", "4c", 0.2118, 0.4397, 0.9369], ["O", "4c", 0.3004, 0.0437, 0.353]], "relaxed_in": "r²SCAN", "starting_structure": "a guess, made by putting other elements into another crystal's structure, with its cell estimated from like compounds, by learned potentials and a fit to DFT's volumes"}, "values": {"refractive_index_at_long_wavelengths": 2.19, "electronic_permittivity": 4.78, "refractive_index_at_589_nm": 2.25, "refractive_index_at_589_nm_by_polarisation": {"along a": 2.24, "along b": 2.29, "along c": 2.21}, "birefringence_at_long_wavelengths": 0.079, "birefringence_at_589_nm": 0.086, "abbe_number": 27, "onset_of_direct_absorption_at_1_per_μm_eV": 4.36, "onset_above_band_gap_eV": 0.17, "onset_of_direct_absorption_at_10_per_μm_eV": 4.53, "direct_absorption_at_589_nm_per_μm": 0, "efficiency_of_an_ideal_solar_cell_0.5_μm_thick_by_direct_absorption_percent": 0.0}, "ground_state": {"method": "r²SCAN", "program": "dft", "energy_above_hull_meV_per_atom": 7, "magnetic_order": "antiferromagnetic"}, "notes_on_the_results": {"notes": ["Every transition is moved up by 1.59 eV, which makes the least direct gap 4.24 eV, as in HSE06. The band gap in HSE06 is 4.18 eV, and without phonons nothing is absorbed between the two.", "The transition across r²SCAN's least direct gap, at a point near k = (0.33, 0, 0), is forbidden or nearly so: its Kane energy 2|p|²/m is under 0.01 eV. The first transition at that point whose mean Kane energy is 1 eV or more lies 2.49 eV higher.", "Some polarisation reaches 1 per μm at 4.28 eV, and at 4.40 eV all of them do, a spread of 0.13 eV. By axis, it is first reached at 4.28 eV along a, 4.40 eV along b and 4.39 eV along c.", "Up to 11 eV, the mean ε₂, smoothed by 0.1 eV, has peaks of 2.0 at 4.9 eV, 7.7 at 6.8 eV and 5.1 at 8.3 eV."]}, "run_times": {"this_property": ["HSE06 single point with band energies (20 atoms, 32 k-points, bands at 3 k-points, spin-polarised): 4.6 min on 16 vCPUs (Intel Xeon).", "r²SCAN single point with independent-particle optics, 2 runs (20 atoms, 200 k-points, spin-polarised): 2.4 min (1 k-point for the optics, 74 empty bands) and 18 min (97 empty bands, k·p interpolation between the k-points) on 16 vCPUs (Intel Xeon).", "Together these used 6.7 vCPU-hours."]}}